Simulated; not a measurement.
{"formula": "CoIr5", "space_group": "Cmmm", "property": "altermagnetism and spin splitting", "method": {"name": "r²SCAN", "program": "dft", "known_error": "Its classing of a given order agreed with a second analysis for all 137 antiferromagnets in our tests, so it is as sure as the calculated order and structure."}, "notes": ["In the calculated order, spins are opposed in half of the Co–Co pairs at 3.81 Å and in all at 5.38 Å. The real crystal's pattern can be another.", "The values leave out spin–orbit coupling.", "The remaining notes are on the crystal's structure and ground state.", "r²SCAN puts the magnetic metals Cr, Fe and Co too low in energy beside many of their compounds, so one that has been made can seem unstable, most of all where that element is among its competing phases.", "r²SCAN can give a metal moments that are too large, or that the real one lacks, and can choose the wrong order."], "structure": {"cell": {"a": 3.813, "b": 11.408, "c": 3.798}, "sites": [["Co", "2a", 0, 0, 0], ["Ir", "2c", 0.5, 0, 0.5], ["Ir", "4i", 0, 0.3322, 0], ["Ir", "4j", 0, 0.1639, 0.5]], "relaxed_in": "r²SCAN", "starting_structure": "a calculated one from the Alexandria database"}, "values": {"is_altermagnet": false, "largest_spin_moment_within_a_sphere_μB": 2.03}, "ground_state": {"method": "r²SCAN", "program": "dft", "energy_above_hull_meV_per_atom": 15, "magnetic_order": "antiferromagnetic"}, "notes_on_the_results": {"notes": ["It isn't an altermagnet, since a translation takes one spin's atoms to the other's, which makes the two spins' bands the same at every k-point. None of the orders that were searched is one."]}}